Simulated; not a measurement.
{"title": "The resistivity that dilute B adds to Ir", "method": "Plane-wave PAW DFT in our DFT code, at 570 eV with a Fermi–Dirac smearing of 0.1 eV. In a small cell of 64 sites, r²SCAN relaxed each defect from one or more shaken starts with no symmetry, and the lowest end was searched for lower electronic and magnetic states in each functional but LAK, which is run without spin, and only where r²SCAN finds no moment. A moment that gains under 0.01 eV is dropped. That form, and up to two within 0.2 eV of it, were then relaxed with their symmetry held in a large cell of 216 sites at the crystal's own lattice, which chose between them. The resistivity is that of a lone defect in the infinite metal, to all orders in the large cell's self-consistent potential (on 3×3×3 k-points), and is averaged over its equivalent sites and orientations. One at.% is one defect for each 100 of the crystal's atoms. PBEsol, RPBE and LAK take the same structure, scaled to their own volume of the crystal. It's the cold, dilute limit, with no phonons, clusters or Kondo effect, and with no spin–orbit coupling unless that is named.", "our tests": "In our r²SCAN tests on about ten symmetric defects in six good metals, a denser mesh or a smearing of 0.04 eV changed the resistivity by at most 2%, and a cell of half the size by at most 4% (or 5% for one very weak scatterer). On 28 impurities' places, about twice as many fresh starts of the same kinds found nothing lower by more than about 0.01 eV, but other kinds of start often did. The functionals' spread is no bound on the error. Every guest between the sites also had a separate search, which began with it in a host atom's place. That found a lower form for about one in twelve, all in compounds, and their records give that form or tell of it. About half of all the guests between the sites also had a wider search in VASP, which led to a form lower than ours for about 4% of them, so some of the rest probably have one too. Where H, B, C, N, O, F, P, S, Cl or Ar stands for a host atom, it was also searched from farther off that site. That found a lower form or pair at about one site in five, as their records say. Other guests had that search only in a few roomy hosts. About 600 of the searched sites also had a wider search in VASP, which led to a still lower form or pair at about 4% of them, so some of the rest probably have one too.", "lab check": "This method passed its lab check on elemental metals. The main method differed from the measured residual resistivities of 67 solutes and vacancies, in 12 elemental metals, by 30% on average, where our limit for passing is 35%. The 6 vacancies were off by a factor of 1.6 on average (5 too high), and the 12 solutes in cobalt by a factor of 1.6 on average (11 too low). The worst was a magnetic solute, too low by a factor of 4.9 in r²SCAN, but within a quarter in three other functionals. The main method differed from 6 less certain values, among them Ru's only two, by a factor of 2.3 on average. We found no measurement for Rh, Ir or a compound.", "host": {"formula": "Ir", "structure": "fcc", "space group": "Fm-3m (225)", "a, b and c in r²SCAN, Å": [3.846, 3.846, 3.846]}, "defects": [{"defect": "B between the sites", "the added resistivity in the dilute limit, in µΩ·cm per at.%, as a mean over directions": {"r²SCAN": 1.81, "PBEsol": 1.8, "RPBE": 1.83, "LAK": 1.91}, "the methods' range, as % of their mean": 6, "that resistivity from the small cell, in r²SCAN": {"relaxed": 1.64, "relaxed, with spin–orbit coupling": 1.93}, "the relaxed defect, in r²SCAN": {"nearest atoms' distances from it, Å (and those of their sites in the perfect crystal)": ["6 Ir at 2.05 (1.92)"], "largest move of a host atom, Å": 0.13, "swelling of the crystal at a fixed number of sites, Å³, from the stress": 9.3, "Bader charge, e": 0.39}, "search": {"starts": 3, "of which ended in this form": 2, "next lowest ends, in r²SCAN": [{"eV higher, in the small cell": 2.39, "nearest atoms": {"Ir": 4}, "shortest distance, Å": 1.91}]}, "doubts": ["Some of these results are doubtful; see the notes after them."], "notes_on_the_results": {"doubts": ["Spin–orbit coupling, which these values lack, raises the small cell's by 18%."]}}, {"defect": "B bound to a vacancy on the Ir site", "the added resistivity in the dilute limit, in µΩ·cm per at.%, as a mean over directions": {"r²SCAN": 4.54, "PBEsol": 4.49, "RPBE": 4.55, "LAK": 4.71}, "the methods' range, as % of their mean": 5, "that resistivity from the small cell, in r²SCAN": {"relaxed": 4.58, "with the host's atoms left on their sites": 4.23, "relaxed, with spin–orbit coupling": 5.22}, "the relaxed defect, in r²SCAN": {"nearest atoms' distances from it, Å (and those of their sites in the perfect crystal)": ["4 Ir at 2.05 (2.00)", "1 Ir at 2.49 (2.48)"], "largest move of a host atom, Å": 0.07, "distance from the site's middle, Å": 1.37, "swelling of the crystal at a fixed number of sites, Å³, from the stress": 0.3, "Bader charge, e": 0.48}, "search": {"starts": 4, "of which ended in this form": 4}}], "where it sits": {"about": "Each place's energy over the lowest one's, in eV, with any host atom that it replaces returned to the crystal. Vibrations are left out, and this doesn't say how much dissolves.", "between the sites": {"r²SCAN": 0.0, "PBEsol": 0.0, "RPBE": 0.0}, "bound to a vacancy on the Ir site": {"r²SCAN": 0.44, "PBEsol": 0.64, "RPBE": 0.56}}, "series": ["The resistivity of B between the sites in conductors for wiring", "The resistivity of foreign atoms between the sites of Ir", "The resistivity of B in place of an atom in conductors for wiring", "The resistivity of foreign atoms on the Ir site of Ir"], "structures, in r²SCAN": {"crystal": {"primitive vectors, Å": [[0.0, 1.9228, 1.9228], [1.9228, 0.0, 1.9228], [1.9228, 1.9228, 0.0]], "atoms, Å": ["Ir 0 0 0"], "supercell, in primitive vectors": [[6, 0, 0], [0, 6, 0], [0, 0, 6]]}, "B between the sites": {"place in the crystal, Å": [1.923, 1.923, 1.923], "nearest atoms, from there": ["B 0 0 0", "Ir 0 0 -2.053", "Ir 0 -2.053 0", "Ir 2.053 0 0", "Ir -2.053 0 0", "Ir 0 2.053 0", "Ir 0 0 2.053", "Ir -1.941 -1.941 -1.941", "Ir 1.941 1.941 -1.941", "Ir 1.941 -1.941 1.941", "Ir 1.941 1.941 1.941", "Ir -1.941 -1.941 1.941", "Ir -1.941 1.941 -1.941", "Ir -1.941 1.941 1.941", "Ir 1.941 -1.941 -1.941"]}, "B bound to a vacancy on the Ir site": {"place in the crystal, Å": [0.0, 0.0, 0.0], "nearest atoms, from there": ["B 0 1.37 0", "Ir -1.895 -1.905 0", "Ir 0 -1.905 1.895", "Ir 0 -1.905 -1.895", "Ir 1.895 -1.905 0", "Ir 1.919 -0.029 1.919", "Ir -1.919 -0.029 -1.919", "Ir -1.919 -0.029 1.919", "Ir 1.919 -0.029 -1.919", "Ir 1.979 1.887 0", "Ir 0 1.887 -1.979", "Ir 0 1.887 1.979", "Ir -1.979 1.887 0", "Ir 0 -3.822 0", "Ir 0 -0.02 3.833", "Ir -3.833 -0.02 0", "Ir 3.833 -0.02 0", "Ir 0 -0.02 -3.833", "Ir 0 3.856 0"]}}, "run_times": ["r²SCAN relaxation of the perfect crystal in our DFT code (1 atoms): 4 s on 8 vCPUs (AMD EPYC).", "r²SCAN relaxations from several starts, without symmetry, in our DFT code, 2 runs (64 to 65 atoms): 1,133 to 1,423 s each on 16 vCPUs (AMD EPYC, Intel Xeon).", "r²SCAN search for lower electronic states in our DFT code, 2 runs (64 to 65 atoms): 1,065 to 1,431 s each on 16 vCPUs (AMD EPYC).", "PBEsol stresses of the perfect crystal, for its volume, in our DFT code (1 atoms): 7 s on 8 vCPUs (AMD EPYC).", "PBEsol search for lower electronic states in our DFT code, 2 runs (64 to 65 atoms): 538 to 652 s each on 16 vCPUs (AMD EPYC).", "RPBE stresses of the perfect crystal, for its volume, in our DFT code (1 atoms): 7 s on 8 vCPUs (AMD EPYC).", "RPBE search for lower electronic states in our DFT code, 2 runs (64 to 65 atoms): 442 to 615 s each on 16 vCPUs (AMD EPYC).", "r²SCAN relaxation in our DFT code, 2 runs (216 to 217 atoms): 159 to 767 s each on 16 vCPUs (AMD EPYC).", "r²SCAN residual resistivity in our DFT code, 5 runs (64 to 217 atoms): 87 to 681 s each on 16 vCPUs (AMD EPYC).", "PBEsol residual resistivity in our DFT code, 2 runs (216 to 217 atoms): 432 to 503 s each on 16 vCPUs (AMD EPYC).", "RPBE residual resistivity in our DFT code (217 atoms): 424 s on 16 vCPUs (AMD EPYC).", "LAK stresses of the perfect crystal, for its volume, in our DFT code (1 atoms): 8 s on 8 vCPUs (AMD EPYC).", "LAK residual resistivity in our DFT code (217 atoms): 469 s on 16 vCPUs (AMD EPYC).", "r²SCAN+SOC residual resistivity in our DFT code, 2 runs (64 to 65 atoms): 476 to 563 s each on 16 vCPUs (AMD EPYC).", "r²SCAN single point on the perfect supercell in our DFT code, 2 runs (64 to 216 atoms): 8 to 32 s each on 16 vCPUs (AMD EPYC).", "PBEsol single point on the perfect supercell in our DFT code (216 atoms): 30 s on 16 vCPUs (AMD EPYC).", "RPBE single point on the perfect supercell in our DFT code (216 atoms): 29 s on 16 vCPUs (AMD EPYC).", "r²SCAN stresses of the perfect crystal, for its volume, in our DFT code (1 atoms): 6 s on 8 vCPUs (AMD EPYC).", "RPBE residual resistivity in our DFT code, in which at least one calculation stopped for want of memory: 422 s on 16 vCPUs (AMD EPYC).", "RPBE residual resistivity in our DFT code (216 atoms): 21 s on one H200.", "LAK residual resistivity in our DFT code, in which at least one calculation stopped for want of memory: 365 s on 16 vCPUs (AMD EPYC).", "LAK residual resistivity in our DFT code (216 atoms): 33 s on one H200."]}